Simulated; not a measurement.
{"formula": "C5H9Al3FN2O12P3", "space_group": "P-1", "property": "effective masses", "method": {"name": "r²SCAN+rVV10 without spin–orbit coupling or phonons, as the bare bands' conductivity masses, averaged over each edge's carriers at 300 K", "program": "The DFT code and BoltzTraP2 26.3.1"}, "notes": ["A carrier's mass is the harmonic mean over directions.", "The distance to the next band is the least at one k-point, among the states within 0.1 eV of the edge.", "A density-of-states mass gives the effective density of states at 300 K, and can lie under the conductivity mass where a band isn't parabolic.", "Values are capped at 50 mₑ. A heavier mass is only rough, and the interpolation's noise can make it far too light.", "Coordinates of k are in the reciprocal axes of the conventional cell.", "The remaining notes are on the crystal's structure and ground state.", "The gap in r²SCAN+rVV10 is typically 20 to 30% too narrow, by our tests."], "caution": "Some of these results are doubtful; see the notes after them.", "structure": {"cell": {"a": 9.012, "b": 9.198, "c": 9.282, "alpha": 75.03, "beta": 87.31, "gamma": 90.09}, "sites": [["N", "2i", 0.1117, 0.0548, 0.2994], ["N", "2i", 0.1201, 0.2034, 0.4454], ["H", "2i", 0.0383, 0.6755, 0.4645], ["H", "2i", 0.0659, 0.7919, 0.6943], ["H", "2i", 0.0619, 0.0185, 0.8071], ["H", "2i", 0.0973, 0.8637, 0.2213], ["H", "2i", 0.1059, 0.0361, 0.0804], ["H", "2i", 0.123, 0.4298, 0.4481], ["H", "2i", 0.134, 0.2982, 0.6247], ["H", "2i", 0.3204, 0.9459, 0.3498], ["H", "2i", 0.3278, 0.1321, 0.543], ["Al", "2i", 0.1613, 0.6202, 0.0742], ["Al", "2i", 0.3886, 0.6146, 0.6562], ["Al", "2i", 0.4318, 0.1327, 0.913], ["C", "2i", 0.0392, 0.1623, 0.3452], ["C", "2i", 0.059, 0.979, 0.1908], ["C", "2i", 0.0819, 0.3219, 0.5179], ["C", "2i", 0.2429, 0.0275, 0.3712], ["C", "2i", 0.2481, 0.1207, 0.4634], ["P", "2i", 0.1899, 0.3799, 0.9092], ["P", "2i", 0.3572, 0.8326, 0.8505], ["P", "2i", 0.3802, 0.6248, 0.3273], ["O", "2i", 0.0255, 0.3696, 0.8765], ["O", "2i", 0.2014, 0.4428, 0.047], ["O", "2i", 0.2011, 0.7633, 0.9124], ["O", "2i", 0.2455, 0.6445, 0.2304], ["O", "2i", 0.2632, 0.4916, 0.7729], ["O", "2i", 0.2557, 0.2256, 0.9342], ["O", "2i", 0.32, 0.6475, 0.4778], ["O", "2i", 0.3478, 0.0032, 0.8105], ["O", "2i", 0.3913, 0.7845, 0.7044], ["O", "2i", 0.4347, 0.4619, 0.3505], ["O", "2i", 0.4699, 0.7659, 0.966], ["O", "2i", 0.5044, 0.7364, 0.2642], ["F", "2i", 0.3927, 0.9795, 0.0858]], "relaxed_in": "r²SCAN+rVV10", "starting_structure": "a measured one from the Crystallography Open Database"}, "values": {"electron_mass_mₑ": 19, "electron_masses_by_direction_mₑ": {"at 6° from b": 8.5, "at 11° from the normal to the ab plane": 45, "at 7° from the normal to the bc plane": 47}, "electron_density_of_states_mass_mₑ": 8.9, "effective_density_of_conduction_states_at_300_K_per_cm3": 6.7e+20, "conduction_bottom_at": "zone-boundary point k = (0.5, 0.5, 0.5)", "distance_to_the_next_conduction_band_eV": 0.2, "hole_mass_mₑ": "over 50", "hole_masses_by_direction_mₑ": {"at 15° from [10−1]": "over 50", "at 13° from [101]": "over 50", "at 16° from the normal to the ac plane": "over 50"}, "hole_density_of_states_mass_mₑ": 19, "effective_density_of_valence_states_at_300_K_per_cm3": 2.1e+21, "valence_top_at": "zone-boundary point k = (0.5, 0, 0)", "distance_to_the_next_valence_band_eV": 0.2}, "ground_state": {"method": "r²SCAN+rVV10", "program": "dft", "energy_above_hull_meV_per_atom": 91, "magnetic_order": "none"}, "notes_on_the_results": {"notes": ["Holes, whose edge lies at the zone-boundary point k = (0.5, 0, 0): 170 mₑ at 15° from [10−1], 380 at 13° from [101] and 1500 at 16° from the normal to the ac plane, with a harmonic mean of 330. Their density-of-states mass, with all bands and valleys, is 19.0 mₑ. At the edge's own wavevector, the next band lies 0.23 eV lower. Among the states within 0.1 eV of the edge, that vertical distance falls to about 0.20 eV."], "on_the_method": {"known_error": "We have no test on bands as narrow as its electrons' and holes', whose masses depend strongly on the functional, and whose real carriers often hop as small polarons."}}, "run_times": {"this_property": ["r²SCAN+rVV10 single point with band energies, 4 runs (70 atoms, 18 k-points): from 37 s (bands at 42 k-points) to 2.1 min (bands at 320 k-points) on 16 vCPUs (AMD EPYC), summing to 6.3 min.", "BoltzTraP2, band interpolation and Boltzmann transport (70 atoms, 7 bands, 139 irreducible k-points): 2 s on 4 vCPUs (AMD EPYC).", "Together these used 1.7 vCPU-hours."]}}